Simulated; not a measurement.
{"property": "binding energies and charge levels of a defect pair", "host": "rutile GeO₂", "formula": "GeO2", "space_group": "P4_2/mnm", "defect": "an interstitial H next to an interstitial H", "symbol": "H_i–H_i", "method": "The defects' values and the gaps are calculated by DFT, and not measured. The main ones are the hybrid HSE06's, with PBE0's and r²SCAN's beside them where those were obtained. The program is the DFT code, a plane-wave PAW code, at 420 eV, with one mean-value k-point in each supercell. In every functional the cell is held at r²SCAN's lattice, and the host's sites and the distances between them are r²SCAN's. At each charge r²SCAN relaxed many starts in the small cell (sites, bonds made or broken, spins and random moves), and the best of those in the main cell. HSE06 then relaxed the best few at the charges that might be stable, with further starts where a carrier might settle on one atom. PBE0, whose gap is wider, relaxed HSE06's lowest states again. Charged cells have Kumagai and Oba's correction (Phys. Rev. B 89, 195205), by our own code, with the static permittivity. Band edges are the perfect crystal's in the same functional, a hybrid's from a coarse mesh plus r²SCAN's change to a fine one, and they aren't shifted to the measured gap. As a check of the size, r²SCAN's lowest structures were relaxed again in the large cell. There is no spin–orbit coupling, dispersion term or vibrational energy. Each run's spin is collinear and fixed. Open shells with no net spin were tried only on dangling bonds in a covalent crystal, or where some moments had turned over by themselves. Holes on separate anions were mostly tried only with parallel spins, so their net spin is undecided.", "known_error": "Against 60 measured levels of pairs, most of them in Si and none a deep one in an oxide, this method's HSE06 missed by 0.09 eV on average and by at most 0.42, so close levels or spins may be in the wrong order, and 14 of the 60 came out metastable or at or beyond a band's edge. Against 18 measured binding energies HSE06 missed by 0.21 eV on average and by at most 0.74, nearly always binding too strongly. Other functionals' values weren't checked against measurements. Levels in wide-gap oxides and nitrides are probably less sure, since they move with the share of exact exchange. The large cell moved about 95% of r²SCAN's levels and bindings by 0.09 eV or less, though it tends to move a layered host's further. Searching 61 defects again, with three times the random moves, found a lower state in HSE06 for 5 of them, by 0.2 to 0.5 eV, and at 7 of 183 stable charges.", "definitions": "The two parts are nearest neighbours of their kinds of site, and an interstitial lies beside its partner or on an atom beside it. A binding energy is the separate parts' energy less the pair's, so it's positive where they attract. At a fixed charge the parts share it in the cheapest way that their counted states allow, which may leave a hole (h⁺) or an electron (e⁻) to the crystal. At a given Fermi level each has its own stable charge, and electrons come and go at that level. A neutral defect is the lowest of its neutral state and its charged ones with their carriers given to the crystal, at the band's edge or self-trapped. Each charge has the lowest sites, shape and spin that were found for it, so a level may join states on unlike sites. Levels are thermodynamic. Stable charges, structures and unlabelled values are HSE06's. A level at or just beyond an edge is of a localised state, and may lie inside the real gap, above all where HSE06's is too narrow. Another functional's values are for the same charges, from its own valence band, and may lie outside its own gap. They're left out where no such state was obtained in it, or its lowest isn't counted. A state isn't counted if a carrier has over 30% of its weight spread on the far half of the atoms, so shallow, hydrogen-like levels are missing, and such a donor or acceptor shows as charged across the gap. Nor is one in which the host breaks down at an extreme charge, by joining its anions with more holes than the parts bring or by further atoms leaving their sites, though most that have a milder charge's shape do count, as do most pairs with v_O at +2. Such states weren't searched in full. A state's energy is its cell's less the perfect cell's, with its electrons exchanged at the valence band's top and no reservoir for its atoms. Its nearest atoms are in Å from its middle. An atom's moment is the spin in its share of the cell, which can be a neighbour's dangling bond's. A small v is a vacancy.", "notes_with_values_in_HSE06_unless_they_name_another_method": [], "band_gap_eV": {"HSE06": 3.74, "PBE0": 4.47, "r2SCAN": 2.52}, "binding_energies": {"at_fixed_charge": [{"reaction": "H_i(+1) + H_i(+1) → H_i–H_i(+2)", "binding_eV": {"HSE06": -0.26, "PBE0": -0.26, "r2SCAN": -0.26, "r2SCAN_in_the_large_cell": -0.22}}], "by_fermi_level_in_HSE06": [{"fermi_level": "the valence band's top", "reaction": "H_i(+1) + H_i(+1) → H_i–H_i(+2)", "binding_eV": {"HSE06": -0.26}}, {"fermi_level": "mid-gap", "reaction": "H_i(+1) + H_i(+1) → H_i–H_i(+2)", "binding_eV": {"HSE06": -0.26}}, {"fermi_level": "the conduction band's bottom", "reaction": "H_i(+1) + H_i(+1) → H_i–H_i(+2)", "binding_eV": {"HSE06": -0.26}}], "between_neutral_defects_in_HSE06": {"binding_eV": {"HSE06": -0.26}, "with_their_carriers_in_the_crystal": ["H_i–H_i(+2)", "H_i(+1)"]}}, "stable_charges_in_HSE06": [2], "charge_transition_levels": [], "levels_at_or_just_beyond_an_edge_in_HSE06": [{"transition": "(+2/0)", "above_valence_band_eV": {"HSE06": 4.03, "r2SCAN": 3.03}, "below_conduction_band_in_HSE06_eV": -0.29}], "parts_alone": {"H_i": {"stable_charges_in_HSE06": [1], "charge_transition_levels": []}}, "states": [{"method": "HSE06", "charge": 2, "stable_for_fermi_levels_eV": [0.0, 3.74], "net_spin_μB": 0, "structure": "One H lies between the sites, with 1 O at 0.99 Å. One H lies between the sites, with 1 O at 0.98 Å. Those two atoms are 2.89 Å apart.", "energy_eV": {"HSE06": -36.027}, "of_which_Kumagai_Oba_correction_eV": 0.622, "nearest_atoms": ["H 0.00 0.00 -1.44", "H 0.00 0.00 1.44", "O 0.59 0.79 1.43", "O 0.59 0.79 -1.43", "O -0.94 -1.68 -1.43", "O -0.94 -1.68 1.43", "O -1.51 0.45 -2.87", "O -1.51 0.45 2.87", "O -1.52 0.47 0.00", "O 1.24 -1.28 -2.85", "O 1.24 -1.28 2.85", "Ge 2.22 -0.52 1.44", "Ge 2.22 -0.52 -1.44", "O 1.27 -1.29 0.00", "Ge -0.20 1.83 -2.95", "Ge -0.20 1.83 2.96", "Ge -0.26 1.89 0.00", "Ge -2.42 -0.42 -1.44", "Ge -2.42 -0.42 1.44"], "next_state_found": {"method": "HSE06", "higher_by_eV": {"HSE06": 0.05}, "net_spin_μB": 0, "structure": "One H lies between the sites, with 1 O at 0.99 Å. One H lies between the sites, with 1 O at 0.99 Å. Those two atoms are 3.28 Å apart."}}, {"method": "HSE06", "charge": 1, "stable_for_fermi_levels_eV": null, "net_spin_μB": 1, "structure": "One H lies between the sites, with 1 H at 0.91 Å and 1 O at 1.26 Å. One H lies between the sites, with 1 H at 0.91 Å and 1 O at 1.26 Å. Those two atoms are 0.91 Å apart. Its largest moments, in μB, are 0.23 on H, 0.23 on H, 0.23 on O and 0.23 on O.", "energy_eV": {"HSE06": -30.117}, "of_which_Kumagai_Oba_correction_eV": 0.165}, {"method": "HSE06", "charge": 0, "stable_for_fermi_levels_eV": null, "net_spin_μB": 0, "structure": "One H lies between the sites, with 1 H at 0.71 Å, 4 O at 1.94 to 1.96 Å and 2 Ge at 2.27 Å. One H lies between the sites, with 1 H at 0.71 Å, 4 O at 1.94 to 1.96 Å and 2 Ge at 2.27 Å. Those two atoms are 0.71 Å apart.", "energy_eV": {"HSE06": -27.967}, "of_which_Kumagai_Oba_correction_eV": 0}], "search": {"charges_tried": [0, 1, 2], "r2SCAN_relaxations_in_the_small_cell": 137, "r2SCAN_relaxations_in_the_main_cell": 19, "HSE06_relaxations": 6}, "host_crystal": {"lattice": "relaxed in r²SCAN", "primitive_cell_Å": ["0.0000 0.0000 2.8698", "4.4105 0.0000 0.0000", "0.0000 4.4105 0.0000"], "atoms_Å": ["Ge 0.0000 0.0000 0.0000", "Ge 2.2052 2.2052 1.4349", "O 1.3496 1.3496 0.0000", "O 3.0609 3.0609 0.0000", "O 0.8556 3.5549 1.4349", "O 3.5549 0.8556 1.4349"], "static_permittivity_in_r2SCAN_xx_yy_zz": [14.1, 14.1, 10.4], "supercells": {"small": {"atoms": 84, "nearest_image_Å": 9.7}, "main": {"atoms": 144, "nearest_image_Å": 12.3, "matrix": [[3, 0, 2], [-3, 2, 0], [-3, 0, 2]], "k_point": [0.23, -0.23, 0.25]}, "large": {"atoms": 360, "nearest_image_Å": 16.4}}}, "run_times": ["search of many r²SCAN relaxations, four at a time, in the small cell, 5 runs (85 to 86 atoms): 442 to 1,154 s each on 16 vCPUs (AMD EPYC).", "r²SCAN relaxation, in the main cell, 20 runs: 38 to 280 s each on 8 vCPUs (AMD EPYC).", "HSE06 band edges, in the primitive cell (6 atoms): 9 s on 32 vCPUs (AMD EPYC).", "r²SCAN band edges, in the primitive cell, 2 runs (6 atoms): 5 to 11 s each on 32 vCPUs (AMD EPYC).", "HSE06 relaxation, in the main cell, 7 runs: 5 to 14 s each on one H100.", "r²SCAN relaxation, in the large cell, 2 runs: 5 to 7 s each on one H100.", "PBE0 relaxation, in the main cell, 2 runs: 5 to 6 s each on one H100.", "PBE0 band edges, in the primitive cell (6 atoms): 12 s on 32 vCPUs (AMD EPYC)."]}